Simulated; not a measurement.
{"formula": "Ca2Ni9Ga", "space_group": "Cmmm", "property": "Bader charges", "method": {"name": "r²SCAN, with Bader's analysis of the density", "program": "our DFT code", "known_error": "In our tests on over 100 crystals, our DFT code's and VASP's mean charges of an element differed by 0.01 e in the median, and by about 0.3 e at most, in perchlorates, where our DFT code's match a calculation with all the electrons."}, "notes": ["Sites are numbered by element in the order of the structure's list, and are given only where an element's atoms differ by 0.05 e or more.", "A Bader charge is not an oxidation state: in a salt it's usually smaller, and in an alloy it also counts how the atoms share the space.", "Our own script averages the atoms' charges, and gives any maximum of the density on a bond between two like atoms of a non-metal or metalloid to those atoms.", "Electrons between the atoms, as in an electride, count as an atom's unless the density has a maximum there.", "The remaining notes are on the crystal's structure and ground state.", "r²SCAN can give a metal moments that are too large, or that the real one lacks, and can choose the wrong order."], "caution": "The crystal's structure or ground state is in some doubt; see the notes after the results.", "values": {"mean_charges_e": {"Ca": 1.35, "Ni": -0.31, "Ga": 0.08}, "charges_of_unlike_sites_e": {"Ni1": -0.29, "Ni2": -0.3, "Ni3": -0.35, "Ni4": -0.31}, "mean_basin_volumes_Å3": {"Ca": 12.3, "Ni": 13.8, "Ga": 14.9}}, "structure": {"cell": {"a": 4.897, "b": 8.52, "c": 7.842}, "sites": [["Ca", "4k", 0, 0, 0.2378], ["Ni", "2b", 0.5, 0, 0], ["Ni", "4e", 0.25, 0.25, 0], ["Ni", "4f", 0.25, 0.25, 0.5], ["Ni", "8n", 0, 0.3294, 0.2481], ["Ga", "2c", 0.5, 0, 0.5]], "relaxed_in": "r²SCAN", "starting_structure": "a calculated one, made by putting other elements into a structure from the Materials Project or the Crystallography Open Database and relaxing it with the learned potential PET-OMat"}, "ground_state": {"method": "r²SCAN", "program": "our DFT code", "energy_above_hull_meV_per_atom": 7, "magnetic_order": "ferromagnetic", "kind_of_order_is_decided_in_this_method": false}, "notes_on_the_results": {"notes": ["The remaining notes are on the crystal's structure and ground state.", "The magnetic order is undecided, since the lowest states are too close to rank with confidence."]}, "run_times": {"this_property": ["Our DFT code, r²SCAN single point with Bader charges (12 atoms, 600 k-points, spin-polarised): 71 s on 16 vCPUs (AMD EPYC)."]}}